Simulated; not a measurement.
{"material": "CuZn on GaN(000-1)", "family": "contacts to nitride semiconductors", "design": {"semiconductor": "GaN", "face": "(000-1)", "contact": "CuZn"}, "name": "CuZn on GaN(000-1)", "semiconductor": "GaN", "semiconductor_face": "(000-1)", "contact": "CuZn", "contact_structure": "relaxed from COD 9008814", "contact_space_group": "Pm-3m", "spin": "none, so any magnetic order is left out", "terminating_element": null, "segregated_element": null, "method": "Periodic cells of alternating semiconductor and contact, each with two interfaces and its own orientation of the contact, which takes the strain. The learned potential PET-MAD chose each cell's endings and arrangement. Our DFT code then relaxed all but the semiconductor's middle in r²SCAN (PAW, 480 eV). A barrier joins r²SCAN's Fermi level to the bulk's HSE06 band edges through the electrostatic potential in that middle, with spin–orbit coupling in the valence edge. It is the named face's, and the interface energy is the mean of that face's and the opposite one's. The interface energy is against the bulk semiconductor and the strained contact, whose strain energy is the learned potential's, at the chemical potentials given, which are in the middle of any range that is left free, and against the pure element for any added atoms. That with no reservoir has each cell at the potentials that favour it least, of those that the two crystals allow. A relaxation has settled once its forces are under 0.12 eV/Å and the next step promises under 0.03 eV, or once they are under 0.35 eV/Å and two steps have gained under 0.03 eV.", "check_against_measurements": {"summary": "This method failed its comparison with measurements on such contacts. Against published electron barriers of 13 contacts on GaN and AlN, it was 1.16 eV off (root mean square), though studies of n-type and p-type layers differ by more than that among themselves. Within one study, the difference between two contacts was 1.00 eV off, which is worse than the 0.42 eV of predicting none. AlGaN₂, BN, most compounds and interface energies are unchecked. That comparison came before the search was made to favour stoichiometric faces, and a rerun of most of its cases was still worse than predicting none. The calculated gaps of GaN and AlN are 3.15 and 5.61 eV, against a measured 3.43 (Liu et al., MRS Proceedings) and 6.02 (Physical Review B 82, 075208, 2010). So these values are this method's, and aren't known to be a real contact's.", "properties": {}}, "notes": ["on this polar face the barrier is rough, as the potential's slope in the semiconductor's middle is followed in a straight line to the face", "every interface is clean and at 0 K; the search lets the outer 3 to 4 Å of each crystal mix, which for a reactive metal can take up most or all of the contact, as that may be only 11 Å thick", "the search is short and can miss the lowest arrangement, and the barriers have no image lowering or band bending", "the k-mesh is shifted to leave out the zone's centre, so states at a band's very edge aren't sampled; a negative barrier means that the Fermi level lies in the band, and its size is rough", "VASP supplied the band edges' small steps from the k-mesh to the true extrema, and the spin–orbit shift", "in choosing the cells, any more or less N than a stoichiometric face has was priced at whichever end of the semiconductor's range of chemical potentials favours it least", "the search could add or remove outer atoms, so the element that meets the contact needn't be the one that usually ends this face"], "electron_barrier_eV": 1.74, "hole_barrier_eV": 1.41, "hse06_band_gap_eV": 3.15, "interface_energy_J_per_m2": 1.38, "interface_energy_with_no_reservoir_J_per_m2": 1.46, "values_are": "means over the cells", "cells_without_a_result": 0, "barrier_standard_error_eV": 0.14, "barrier_standard_error_is": "from the 0.27 eV by which such a contact's cells usually scatter", "chemical_potentials_against_the_elements_eV": {"Ga": -0.65, "N": -0.65, "Cu": -0.11, "Zn": -0.11}, "cells": [{"contact_face": "(110)", "contact_strains_percent": [3.0, -5.4], "area_angstrom2": 70.4, "formula": "Cu36Ga72N72Zn43", "electron_barrier_eV": 1.6, "hole_barrier_eV": 1.55, "interface_energy_J_per_m2": 1.3, "rough_electron_barrier_at_the_opposite_face_eV": 1.14, "k_mesh": [6, 2, 1], "largest_force_eV_per_angstrom": 0.064, "relaxation_settled": true, "thickest_mixed_layer_angstrom": 0.0, "contact_atoms": 79, "contact_atoms_over_3.6_angstrom_from_the_semiconductors": 59, "structure_from_the_learned_potential": {"lattice_angstrom": [[4.783, 2.761, 0.0], [-6.377, 11.045, 0.0], [0.174, -4.947, 38.309]], "species": ["Zn", "Zn", "Zn", "Zn", "Zn", "Zn", "Cu", "Cu", "Cu", "Cu", "Cu", "Cu", "Cu", "Cu", "Cu", "Cu", "Cu", "Zn", "Zn", "Zn", "Zn", "Zn", "Zn", "Zn", "Ga", "Ga", "Ga", "Ga", "Ga", "Ga", "Ga", "Ga", "N", "N", "N", "N", "N", "N", "N", "N", "Ga", "Ga", "Ga", "Ga", "Ga", "Ga", "Ga", "Ga", "N", "N", "N", "N", "N", "N", "N", "N", "Ga", "Ga", "Ga", "Ga", "Ga", "Ga", "Ga", "Ga", "N", "N", "N", "N", "N", "N", "N", "N", "Ga", "Ga", "Ga", "Ga", "Ga", "Ga", "Ga", "Ga", "N", "N", "N", "N", "N", "N", "N", "N", "Ga", "Ga", "Ga", "Ga", "Ga", "Ga", "Ga", "Ga", "N", "N", "N", "N", "N", "N", "N", "N", "Ga", "Ga", "Ga", "Ga", "Ga", "Ga", "Ga", "Ga", "N", "N", "N", "N", "N", "N", "N", "N", "Ga", "Ga", "Ga", "Ga", "Ga", "Ga", "Ga", "Ga", "N", "N", "N", "N", "N", "N", "N", "N", "Ga", "Ga", "Ga", "Ga", "Ga", "Ga", "Ga", "Ga", "N", "N", "N", "N", "N", "N", "N", "N", "Ga", "Ga", "Ga", "Ga", "Ga", "Ga", "Ga", "Ga", "N", "N", "N", "N", "N", "N", "N", "N", "Zn", "Cu", "Zn", "Zn", "Zn", "Zn", "Zn", "Zn", "Cu", "Cu", "Cu", "Cu", "Cu", "Cu", "Zn", "Zn", "Zn", "Zn", "Zn", "Cu", "Zn", "Cu", "Zn", "Cu", "Zn", "Cu", "Zn", "Cu", "Zn", "Cu", "Zn", "Cu", "Zn", "Cu", "Zn", "Cu", "Zn", "Cu", "Zn", "Cu", "Zn", "Cu", "Zn", "Cu", "Zn", "Cu", "Zn", "Cu", "Zn", "Cu", "Zn", "Cu", "Zn", "Cu", "Zn"], "cartesian_positions_angstrom": [[-4.242, 10.076, -15.506], [-1.805, 11.49, -15.496], [0.253, 7.8, -15.217], [2.404, 4.118, -15.216], [0.029, 2.766, -15.21], [-2.072, 6.449, -15.216], [-4.333, 7.526, -15.256], [2.296, 1.559, -15.263], [-2.248, 3.902, -15.306], [-0.117, 0.234, -15.215], [-2.001, 9.008, -15.22], [0.169, 5.265, -15.321], [-3.175, 11.013, -13.367], [-3.418, 5.927, -13.175], [-1.35, 2.346, -13.181], [1.091, 3.691, -13.064], [-1.041, 7.39, -13.058], [-1.177, 4.825, -13.131], [3.29, 2.512, -13.084], [-0.914, 9.873, -13.101], [-3.281, 8.456, -13.08], [0.946, 1.207, -13.067], [-5.537, 9.682, -13.14], [1.205, 6.199, -13.096], [3.188, 5.517, -10.725], [1.594, 8.278, -10.719], [-3.184, 11.042, -10.787], [1.592, 2.77, -10.705], [-1.586, 8.268, -10.71], [-0.002, 5.513, -10.703], [4.779, 2.754, -10.692], [-0.002, 11.04, -10.686], [1.592, 6.437, -10.056], [1.599, 0.918, -10.073], [-3.184, 9.204, -10.073], [-0.001, 9.203, -10.045], [-0.005, 3.679, -10.042], [3.192, 3.677, -10.043], [-1.592, 6.431, -10.043], [-1.601, 11.957, -10.057], [1.593, 6.439, -8.087], [1.599, 0.915, -8.098], [-0.0, 3.678, -8.081], [-3.187, 9.205, -8.099], [3.191, 3.68, -8.082], [0.001, 9.201, -8.082], [-1.594, 6.44, -8.081], [-1.598, 11.96, -8.092], [0.0, 5.519, -7.461], [4.787, 2.757, -7.47], [-4.781, 8.284, -7.47], [1.596, 2.754, -7.466], [1.594, 8.279, -7.461], [3.186, 5.52, -7.462], [-3.189, 11.041, -7.467], [-1.597, 8.283, -7.466], [-4.781, 8.285, -5.506], [-3.188, 11.044, -5.504], [-3.188, 5.521, -5.501], [-1.595, 8.284, -5.503], [-1.594, 2.76, -5.501], [0.001, 5.521, -5.501], [0.002, -0.001, -5.506], [1.595, 2.759, -5.504], [-1.594, 11.964, -4.877], [-4.782, 11.964, -4.875], [-0.0, 9.204, -4.876], [-3.189, 9.204, -4.875], [1.594, 6.441, -4.873], [-1.594, 6.442, -4.875], [3.189, 3.68, -4.876], [0.001, 3.68, -4.874], [-1.594, 11.965, -2.917], [-4.783, 11.965, -2.917], [0.0, 9.204, -2.917], [-3.188, 9.204, -2.917], [1.594, 6.443, -2.917], [-1.594, 6.443, -2.917], [3.188, 3.682, -2.917], [0.0, 3.682, -2.917], [-4.783, 8.284, -2.277], [-3.188, 11.045, -2.277], [-3.188, 5.522, -2.277], [-1.594, 8.284, -2.277], [-1.594, 2.761, -2.277], [0.0, 5.522, -2.277], [0.0, 0.0, -2.277], [1.594, 2.761, -2.277], [-4.783, 8.284, -0.32], [-3.188, 11.045, -0.32], [-3.188, 5.522, -0.32], [-1.594, 8.284, -0.32], [-1.594, 2.761, -0.32], [0.0, 5.522, -0.32], [0.0, 0.0, -0.32], [1.594, 2.761, -0.32], [-1.594, 11.965, 0.32], [-4.783, 11.965, 0.32], [0.0, 9.204, 0.32], [-3.188, 9.204, 0.32], [1.594, 6.443, 0.32], [-1.594, 6.443, 0.32], [3.188, 3.682, 0.32], [0.0, 3.682, 0.32], [-1.594, 11.965, 2.277], [-4.783, 11.965, 2.277], [0.0, 9.204, 2.277], [-3.188, 9.204, 2.277], [1.594, 6.443, 2.277], [-1.594, 6.443, 2.277], [3.188, 3.682, 2.277], [0.0, 3.682, 2.277], [-4.783, 8.284, 2.917], [-3.188, 11.045, 2.917], [-3.188, 5.522, 2.917], [-1.594, 8.284, 2.917], [-1.594, 2.761, 2.917], [0.0, 5.522, 2.917], [0.0, 0.0, 2.917], [1.594, 2.761, 2.917], [-4.779, 8.281, 4.87], [-3.188, 11.045, 4.867], [-3.189, 5.524, 4.871], [-1.591, 8.285, 4.87], [-1.597, 2.769, 4.871], [0.001, 5.527, 4.871], [0.001, 0.004, 4.867], [1.593, 2.766, 4.867], [-1.593, 11.966, 5.495], [-4.781, 11.97, 5.501], [0.001, 9.202, 5.52], [-3.186, 9.204, 5.506], [1.591, 6.448, 5.523], [-1.596, 6.444, 5.511], [3.187, 3.686, 5.5], [-0.002, 3.687, 5.51], [-1.593, 11.965, 7.441], [3.184, 3.687, 7.447], [-4.778, 11.972, 7.451], [-1.6, 6.444, 7.462], [-3.182, 9.202, 7.458], [-0.002, 3.692, 7.462], [0.005, 9.202, 7.478], [1.59, 6.455, 7.482], [-0.002, 0.004, 8.062], [-3.185, 11.044, 8.081], [-0.001, 11.052, 8.084], [1.591, 2.769, 8.094], [-1.592, 2.762, 8.093], [-1.593, 8.276, 8.112], [-0.011, 5.532, 8.115], [-3.182, 5.531, 8.138], [-6.372, 11.036, 10.001], [-3.168, 11.046, 10.034], [-1.587, 2.754, 10.038], [-0.011, 11.07, 10.03], [1.589, 2.77, 10.046], [-1.588, 8.261, 10.067], [-0.026, 5.55, 10.07], [-3.167, 5.548, 10.11], [-4.782, 11.963, 10.619], [-1.596, 11.976, 10.662], [3.194, 3.678, 10.658], [-3.188, 9.205, 10.661], [-0.009, 9.228, 10.655], [-0.005, 3.69, 10.678], [1.601, 6.438, 10.655], [-1.591, 6.454, 10.821], [-4.721, 11.837, 12.53], [-1.749, 12.23, 12.56], [3.355, 3.388, 12.554], [-3.091, 9.004, 12.566], [-0.156, 3.926, 12.579], [-0.152, 9.45, 12.551], [1.672, 6.299, 12.559], [-1.59, 6.477, 12.905], [0.283, 0.209, 14.42], [2.854, 1.697, 14.418], [-3.71, 7.569, 14.48], [0.461, 5.399, 14.477], [-1.524, 8.843, 14.481], [-1.728, 4.151, 14.474], [0.757, 7.867, 14.34], [-3.769, 10.197, 14.684], [0.522, 2.76, 14.705], [-1.282, 11.412, 14.738], [2.804, 4.341, 14.739], [1.699, 3.503, 16.84], [1.807, 6.066, 16.587], [-2.558, 10.862, 16.84], [3.95, 2.35, 16.618], [-0.51, 7.133, 16.323], [-0.28, 9.678, 16.596], [-0.703, 2.115, 16.848], [-0.558, 4.635, 16.674], [-4.951, 9.484, 16.837], [1.559, 0.969, 16.527], [-2.746, 5.842, 16.317], [-2.699, 8.34, 16.678], [2.728, 1.655, 18.692], [2.887, 4.177, 18.924], [-1.485, 9.04, 18.793], [-1.373, 11.576, 18.919], [0.643, 5.361, 18.792], [0.756, 7.88, 18.458], [0.374, 0.306, 18.697], [0.491, 2.832, 18.914], [-3.91, 7.638, 18.801], [-3.755, 10.166, 18.919], [-1.785, 3.953, 18.79], [-1.636, 6.496, 18.514], [-2.5, 10.764, 21.014], [3.998, 2.259, 20.852], [-0.372, 7.09, 20.614], [-0.259, 9.612, 20.924], [1.74, 3.405, 21.03], [1.875, 5.958, 20.94], [-4.883, 9.363, 21.022], [1.615, 0.875, 20.856], [-2.789, 5.713, 20.618], [-2.627, 8.237, 20.915], [-0.636, 2.021, 20.993], [-0.538, 4.581, 20.926]]}, "structure_relaxed_in_r2scan": {"lattice_angstrom": [[4.783, 2.761, 0.0], [-6.377, 11.045, 0.0], [0.083, -4.787, 38.265]], "species": ["Zn", "Zn", "Zn", "Zn", "Zn", "Zn", "Cu", "Cu", "Cu", "Cu", "Cu", "Cu", "Cu", "Cu", "Cu", "Cu", "Cu", "Zn", "Zn", "Zn", "Zn", "Zn", "Zn", "Zn", "Ga", "Ga", "Ga", "Ga", "Ga", "Ga", "Ga", "Ga", "N", "N", "N", "N", "N", "N", "N", "N", "Ga", "Ga", "Ga", "Ga", "Ga", "Ga", "Ga", "Ga", "N", "N", "N", "N", "N", "N", "N", "N", "Ga", "Ga", "Ga", "Ga", "Ga", "Ga", "Ga", "Ga", "N", "N", "N", "N", "N", "N", "N", "N", "Ga", "Ga", "Ga", "Ga", "Ga", "Ga", "Ga", "Ga", "N", "N", "N", "N", "N", "N", "N", "N", "Ga", "Ga", "Ga", "Ga", "Ga", "Ga", "Ga", "Ga", "N", "N", "N", "N", "N", "N", "N", "N", "Ga", "Ga", "Ga", "Ga", "Ga", "Ga", "Ga", "Ga", "N", "N", "N", "N", "N", "N", "N", "N", "Ga", "Ga", "Ga", "Ga", "Ga", "Ga", "Ga", "Ga", "N", "N", "N", "N", "N", "N", "N", "N", "Ga", "Ga", "Ga", "Ga", "Ga", "Ga", "Ga", "Ga", "N", "N", "N", "N", "N", "N", "N", "N", "Ga", "Ga", "Ga", "Ga", "Ga", "Ga", "Ga", "Ga", "N", "N", "N", "N", "N", "N", "N", "N", "Zn", "Cu", "Zn", "Zn", "Zn", "Zn", "Zn", "Zn", "Cu", "Cu", "Cu", "Cu", "Cu", "Cu", "Zn", "Zn", "Zn", "Zn", "Zn", "Cu", "Zn", "Cu", "Zn", "Cu", "Zn", "Cu", "Zn", "Cu", "Zn", "Cu", "Zn", "Cu", "Zn", "Cu", "Zn", "Cu", "Zn", "Cu", "Zn", "Cu", "Zn", "Cu", "Zn", "Cu", "Zn", "Cu", "Zn", "Cu", "Zn", "Cu", "Zn", "Cu", "Zn", "Cu", "Zn"], "cartesian_positions_angstrom": [[-4.209, 10.022, -15.461], [-1.777, 11.448, -15.459], [0.253, 7.766, -15.242], [2.432, 4.081, -15.233], [0.027, 2.74, -15.239], [-2.044, 6.418, -15.252], [-4.315, 7.481, -15.214], [2.301, 1.53, -15.229], [-2.269, 3.899, -15.223], [-0.098, 0.204, -15.216], [-1.992, 8.994, -15.158], [0.203, 5.227, -15.262], [-3.194, 11.055, -13.342], [-3.438, 5.973, -13.196], [-1.388, 2.408, -13.199], [1.06, 3.728, -13.072], [-1.1, 7.457, -13.077], [-1.198, 4.891, -13.115], [3.266, 2.583, -13.095], [-0.927, 9.94, -13.086], [-3.339, 8.512, -13.063], [0.89, 1.264, -13.071], [-5.595, 9.748, -13.133], [1.153, 6.253, -13.054], [3.188, 5.518, -10.753], [1.595, 8.281, -10.76], [-3.18, 11.042, -10.812], [1.583, 2.776, -10.741], [-1.585, 8.263, -10.733], [-0.002, 5.518, -10.696], [4.781, 2.764, -10.704], [-0.0, 11.043, -10.687], [1.597, 6.443, -10.056], [1.607, 0.921, -10.079], [-3.18, 9.207, -10.072], [0.0, 9.2, -10.051], [-0.008, 3.679, -10.039], [3.186, 3.679, -10.05], [-1.598, 6.432, -10.037], [-1.599, 11.964, -10.06], [1.596, 6.442, -8.096], [1.6, 0.92, -8.111], [-0.001, 3.679, -8.088], [-3.185, 9.206, -8.105], [3.187, 3.682, -8.094], [0.001, 9.2, -8.092], [-1.596, 6.44, -8.086], [-1.598, 11.964, -8.099], [0.002, 5.522, -7.459], [4.786, 2.761, -7.471], [-4.781, 8.285, -7.471], [1.595, 2.756, -7.464], [1.592, 8.28, -7.458], [3.186, 5.52, -7.459], [-3.189, 11.044, -7.469], [-1.597, 8.284, -7.463], [-4.782, 8.284, -5.51], [-3.189, 11.044, -5.509], [-3.189, 5.521, -5.503], [-1.595, 8.284, -5.506], [-1.595, 2.76, -5.503], [0.001, 5.522, -5.504], [0.002, -0.0, -5.51], [1.595, 2.758, -5.507], [-1.594, 11.965, -4.877], [-4.782, 11.964, -4.874], [-0.0, 9.206, -4.874], [-3.189, 9.205, -4.875], [1.595, 6.443, -4.871], [-1.594, 6.444, -4.873], [3.19, 3.68, -4.875], [0.002, 3.68, -4.874], [-1.594, 11.965, -2.917], [-4.783, 11.965, -2.917], [0.0, 9.204, -2.917], [-3.188, 9.204, -2.917], [1.594, 6.443, -2.917], [-1.594, 6.443, -2.917], [3.188, 3.682, -2.917], [0.0, 3.682, -2.917], [-4.783, 8.284, -2.277], [-3.188, 11.045, -2.277], [-3.188, 5.522, -2.277], [-1.594, 8.284, -2.277], [-1.594, 2.761, -2.277], [0.0, 5.522, -2.277], [0.0, 0.0, -2.277], [1.594, 2.761, -2.277], [-4.783, 8.284, -0.32], [-3.188, 11.045, -0.32], [-3.188, 5.522, -0.32], [-1.594, 8.284, -0.32], [-1.594, 2.761, -0.32], [0.0, 5.522, -0.32], [0.0, 0.0, -0.32], [1.594, 2.761, -0.32], [-1.594, 11.965, 0.32], [-4.783, 11.965, 0.32], [0.0, 9.204, 0.32], [-3.188, 9.204, 0.32], [1.594, 6.443, 0.32], [-1.594, 6.443, 0.32], [3.188, 3.682, 0.32], [0.0, 3.682, 0.32], [-1.594, 11.965, 2.277], [-4.783, 11.965, 2.277], [0.0, 9.204, 2.277], [-3.188, 9.204, 2.277], [1.594, 6.443, 2.277], [-1.594, 6.443, 2.277], [3.188, 3.682, 2.277], [0.0, 3.682, 2.277], [-4.783, 8.284, 2.917], [-3.188, 11.045, 2.917], [-3.188, 5.522, 2.917], [-1.594, 8.284, 2.917], [-1.594, 2.761, 2.917], [0.0, 5.522, 2.917], [0.0, 0.0, 2.917], [1.594, 2.761, 2.917], [-4.78, 8.28, 4.87], [-3.188, 11.045, 4.867], [-3.19, 5.522, 4.872], [-1.591, 8.284, 4.871], [-1.597, 2.766, 4.873], [0.001, 5.525, 4.873], [-0.0, 0.003, 4.868], [1.592, 2.764, 4.868], [-1.592, 11.967, 5.492], [-4.781, 11.97, 5.501], [0.002, 9.202, 5.516], [-3.184, 9.204, 5.502], [1.593, 6.446, 5.52], [-1.595, 6.442, 5.508], [3.186, 3.685, 5.501], [-0.0, 3.686, 5.51], [-1.592, 11.966, 7.439], [3.183, 3.685, 7.451], [-4.778, 11.972, 7.454], [-1.598, 6.442, 7.46], [-3.182, 9.203, 7.454], [-0.0, 3.688, 7.465], [0.006, 9.201, 7.476], [1.592, 6.452, 7.482], [-0.001, 0.003, 8.063], [-3.183, 11.045, 8.077], [0.0, 11.052, 8.077], [1.591, 2.767, 8.102], [-1.592, 2.76, 8.095], [-1.593, 8.276, 8.103], [-0.008, 5.529, 8.112], [-3.181, 5.529, 8.132], [-6.373, 11.033, 10.006], [-3.164, 11.045, 10.032], [-1.59, 2.751, 10.046], [-0.013, 11.068, 10.028], [1.587, 2.764, 10.063], [-1.591, 8.261, 10.061], [-0.026, 5.543, 10.069], [-3.173, 5.543, 10.108], [-4.779, 11.955, 10.63], [-1.595, 11.976, 10.664], [3.196, 3.675, 10.666], [-3.188, 9.205, 10.657], [-0.012, 9.227, 10.646], [-0.007, 3.687, 10.69], [1.599, 6.433, 10.658], [-1.592, 6.453, 10.807], [-4.681, 11.73, 12.528], [-1.722, 12.229, 12.572], [3.364, 3.385, 12.556], [-3.092, 8.988, 12.558], [-0.178, 3.964, 12.581], [-0.147, 9.458, 12.54], [1.661, 6.32, 12.562], [-1.592, 6.496, 12.873], [0.266, 0.239, 14.422], [2.838, 1.71, 14.402], [-3.728, 7.584, 14.476], [0.433, 5.416, 14.48], [-1.539, 8.858, 14.472], [-1.74, 4.169, 14.483], [0.742, 7.881, 14.328], [-3.783, 10.222, 14.694], [0.514, 2.79, 14.752], [-1.31, 11.446, 14.797], [2.791, 4.339, 14.76], [1.703, 3.525, 16.855], [1.794, 6.084, 16.591], [-2.59, 10.873, 16.853], [3.932, 2.354, 16.626], [-0.52, 7.154, 16.304], [-0.288, 9.7, 16.591], [-0.727, 2.114, 16.841], [-0.57, 4.641, 16.699], [-4.957, 9.536, 16.829], [1.548, 1.001, 16.527], [-2.758, 5.858, 16.291], [-2.724, 8.355, 16.672], [2.728, 1.634, 18.738], [2.891, 4.164, 18.923], [-1.48, 9.045, 18.76], [-1.36, 11.584, 18.891], [0.649, 5.372, 18.821], [0.757, 7.881, 18.462], [0.37, 0.321, 18.713], [0.481, 2.845, 18.884], [-3.909, 7.612, 18.812], [-3.757, 10.132, 18.912], [-1.799, 3.949, 18.815], [-1.632, 6.494, 18.516], [-2.47, 10.728, 20.942], [4.011, 2.221, 20.879], [-0.343, 7.041, 20.624], [-0.246, 9.572, 20.902], [1.748, 3.365, 20.985], [1.914, 5.919, 20.969], [-4.87, 9.313, 20.998], [1.646, 0.823, 20.882], [-2.762, 5.684, 20.632], [-2.612, 8.217, 20.882], [-0.586, 1.957, 20.924], [-0.526, 4.532, 20.94]]}}, {"contact_face": "(100)", "contact_strains_percent": [-4.4, -5.4], "area_angstrom2": 61.6, "formula": "Cu32Ga63N63Zn40", "electron_barrier_eV": 1.69, "hole_barrier_eV": 1.46, "interface_energy_J_per_m2": 1.43, "rough_electron_barrier_at_the_opposite_face_eV": 1.48, "k_mesh": [6, 2, 1], "largest_force_eV_per_angstrom": 0.103, "relaxation_settled": true, "thickest_mixed_layer_angstrom": 0.0, "contact_atoms": 72, "contact_atoms_over_3.6_angstrom_from_the_semiconductors": 56, "structure_from_the_learned_potential": {"lattice_angstrom": [[4.783, 2.761, 0.0], [-7.971, 8.284, 0.0], [1.992, -0.321, 38.802]], "species": ["Zn", "Zn", "Zn", "Zn", "Zn", "Zn", "Zn", "Zn", "Cu", "Cu", "Cu", "Cu", "Cu", "Cu", "Cu", "Cu", "Zn", "Zn", "Zn", "Zn", "Zn", "Zn", "Zn", "Zn", "Ga", "Ga", "Ga", "Ga", "Ga", "Ga", "Ga", "N", "N", "N", "N", "N", "N", "N", "Ga", "Ga", "Ga", "Ga", "Ga", "Ga", "Ga", "N", "N", "N", "N", "N", "N", "N", "Ga", "Ga", "Ga", "Ga", "Ga", "Ga", "Ga", "N", "N", "N", "N", "N", "N", "N", "Ga", "Ga", "Ga", "Ga", "Ga", "Ga", "Ga", "N", "N", "N", "N", "N", "N", "N", "Ga", "Ga", "Ga", "Ga", "Ga", "Ga", "Ga", "N", "N", "N", "N", "N", "N", "N", "Ga", "Ga", "Ga", "Ga", "Ga", "Ga", "Ga", "N", "N", "N", "N", "N", "N", "N", "Ga", "Ga", "Ga", "Ga", "Ga", "Ga", "Ga", "N", "N", "N", "N", "N", "N", "N", "Ga", "Ga", "Ga", "Ga", "Ga", "Ga", "Ga", "N", "N", "N", "N", "N", "N", "N", "Ga", "Ga", "Ga", "Ga", "Ga", "Ga", "Ga", "N", "N", "N", "N", "N", "N", "N", "Zn", "Zn", "Zn", "Zn", "Zn", "Zn", "Zn", "Zn", "Cu", "Cu", "Cu", "Cu", "Cu", "Cu", "Cu", "Cu", "Zn", "Zn", "Zn", "Zn", "Zn", "Zn", "Zn", "Zn", "Cu", "Cu", "Cu", "Cu", "Cu", "Cu", "Cu", "Cu", "Zn", "Zn", "Zn", "Zn", "Zn", "Zn", "Zn", "Zn", "Cu", "Cu", "Cu", "Cu", "Cu", "Cu", "Cu", "Cu"], "cartesian_positions_angstrom": [[-0.038, 6.068, -16.454], [-1.034, 2.262, -16.466], [1.357, 3.639, -16.461], [-2.439, 4.683, -16.448], [-7.609, 8.137, -16.502], [-5.229, 9.509, -16.492], [-6.215, 5.728, -16.501], [-3.84, 7.099, -16.491], [-3.322, 9.002, -14.896], [-1.941, 6.611, -14.879], [-1.52, 0.35, -14.87], [-0.534, 4.161, -14.854], [-2.931, 2.777, -14.845], [0.86, 1.723, -14.848], [-4.35, 5.219, -14.842], [-5.732, 7.609, -14.852], [-3.817, 7.131, -13.129], [-5.172, 9.472, -13.144], [-2.449, 4.759, -13.167], [1.407, 3.58, -13.175], [-6.242, 5.716, -13.208], [-1.058, 2.314, -13.187], [-7.638, 8.145, -13.204], [-0.029, 6.034, -13.204], [-1.6, 8.277, -10.719], [-3.188, 11.033, -10.72], [-0.002, 5.521, -10.729], [-1.586, 2.757, -10.723], [1.608, 2.76, -10.726], [-3.175, 5.53, -10.728], [-4.764, 8.285, -10.729], [-4.776, 6.44, -10.062], [1.6, 0.92, -10.063], [-3.182, 3.678, -10.065], [0.004, 3.684, -10.057], [3.197, 3.673, -10.047], [-1.593, 6.444, -10.043], [-3.185, 9.198, -10.036], [-4.782, 6.439, -8.097], [1.596, 0.917, -8.097], [0.001, 3.681, -8.096], [-3.186, 3.678, -8.099], [3.191, 3.676, -8.091], [-1.594, 6.44, -8.09], [-3.187, 9.2, -8.086], [-4.784, 8.279, -7.465], [-3.189, 5.517, -7.466], [1.593, 2.757, -7.465], [0.002, 5.52, -7.465], [-1.593, 2.758, -7.467], [-1.592, 8.28, -7.46], [0.002, -0.003, -7.462], [-4.782, 8.282, -5.505], [-3.187, 5.521, -5.506], [-1.592, 8.283, -5.503], [-1.594, 2.761, -5.506], [0.001, 5.521, -5.506], [0.002, -0.001, -5.504], [1.595, 2.761, -5.506], [-6.376, 9.204, -4.874], [-4.78, 6.442, -4.874], [-3.188, 9.202, -4.875], [-3.188, 3.68, -4.874], [-1.594, 6.441, -4.875], [3.189, 3.681, -4.875], [-0.0, 3.68, -4.875], [-6.377, 9.204, -2.917], [-4.783, 6.443, -2.917], [-3.188, 9.204, -2.917], [-3.188, 3.682, -2.917], [-1.594, 6.443, -2.917], [3.188, 3.682, -2.917], [0.0, 3.682, -2.917], [-4.783, 8.284, -2.277], [-3.188, 5.522, -2.277], [-1.594, 8.284, -2.277], [-1.594, 2.761, -2.277], [0.0, 5.522, -2.277], [0.0, 0.0, -2.277], [1.594, 2.761, -2.277], [-4.783, 8.284, -0.32], [-3.188, 5.522, -0.32], [-1.594, 8.284, -0.32], [-1.594, 2.761, -0.32], [0.0, 5.522, -0.32], [0.0, 0.0, -0.32], [1.594, 2.761, -0.32], [-6.377, 9.204, 0.32], [-4.783, 6.443, 0.32], [-3.188, 9.204, 0.32], [-3.188, 3.682, 0.32], [-1.594, 6.443, 0.32], [3.188, 3.682, 0.32], [0.0, 3.682, 0.32], [-6.377, 9.204, 2.277], [-4.783, 6.443, 2.277], [-3.188, 9.204, 2.277], [-3.188, 3.682, 2.277], [-1.594, 6.443, 2.277], [3.188, 3.682, 2.277], [0.0, 3.682, 2.277], [-4.783, 8.284, 2.917], [-3.188, 5.522, 2.917], [-1.594, 8.284, 2.917], [-1.594, 2.761, 2.917], [0.0, 5.522, 2.917], [0.0, 0.0, 2.917], [1.594, 2.761, 2.917], [-4.781, 8.287, 4.867], [-3.188, 5.527, 4.866], [-1.596, 8.288, 4.87], [-1.593, 2.763, 4.867], [0.0, 5.526, 4.867], [0.001, 0.0, 4.87], [1.596, 2.763, 4.866], [-6.375, 9.205, 5.511], [-4.783, 6.448, 5.51], [-3.192, 9.204, 5.518], [-3.188, 3.686, 5.502], [-1.596, 6.447, 5.507], [3.189, 3.682, 5.508], [0.002, 3.683, 5.503], [0.001, 3.686, 7.45], [-3.187, 3.685, 7.45], [3.191, 3.681, 7.458], [-1.596, 6.452, 7.456], [-6.377, 9.205, 7.46], [-4.785, 6.448, 7.46], [-3.191, 9.206, 7.472], [-0.002, 5.529, 8.079], [-1.592, 2.762, 8.079], [1.591, 2.761, 8.101], [-3.193, 5.525, 8.098], [-7.966, 8.288, 8.099], [-1.592, 8.292, 8.098], [-4.792, 8.282, 8.13], [-1.575, 2.76, 10.024], [0.003, 5.548, 10.024], [1.597, 2.787, 10.048], [-3.168, 5.519, 10.045], [-7.954, 8.294, 10.05], [-1.582, 8.301, 10.048], [-4.772, 8.294, 10.084], [3.201, 3.679, 10.655], [-1.596, 6.464, 10.655], [-0.014, 3.711, 10.676], [-3.175, 3.663, 10.674], [-3.176, 9.216, 10.662], [1.577, 0.936, 10.787], [-4.781, 6.426, 10.779], [-0.334, 4.155, 12.596], [3.271, 3.445, 12.603], [-1.77, 6.652, 12.602], [-2.956, 3.177, 12.596], [1.031, 1.766, 12.648], [-3.229, 9.192, 12.619], [-4.347, 5.561, 12.644], [-5.645, 7.808, 12.742], [-0.956, 2.446, 14.242], [1.473, 3.846, 14.241], [0.034, 6.259, 14.242], [-2.326, 4.898, 14.24], [-5.063, 9.743, 14.272], [-3.673, 7.332, 14.272], [-7.584, 8.29, 14.28], [-1.405, 8.638, 14.28], [-5.624, 7.812, 15.895], [-2.839, 2.991, 15.866], [-0.439, 4.355, 15.863], [0.956, 1.939, 15.869], [-4.231, 5.403, 15.876], [-3.235, 9.191, 15.96], [3.334, 3.339, 15.917], [-1.832, 6.762, 15.919], [-0.939, 2.477, 17.477], [-2.331, 4.862, 17.486], [-3.731, 7.275, 17.509], [-5.145, 9.722, 17.503], [1.438, 3.849, 17.476], [0.068, 6.248, 17.482], [-1.322, 8.666, 17.505], [-7.517, 8.353, 17.502], [3.333, 3.345, 19.1], [-2.83, 2.972, 19.103], [-4.219, 5.376, 19.108], [-5.628, 7.817, 19.1], [0.942, 1.964, 19.111], [-0.437, 4.357, 19.106], [-1.824, 6.76, 19.102], [-3.233, 9.2, 19.09], [-0.943, 2.466, 20.737], [-2.324, 4.863, 20.719], [-3.726, 7.295, 20.69], [-5.127, 9.723, 20.705], [1.45, 3.85, 20.741], [0.064, 6.244, 20.73], [-1.34, 8.672, 20.703], [-7.524, 8.337, 20.71]]}, "structure_relaxed_in_r2scan": {"lattice_angstrom": [[4.783, 2.761, 0.0], [-7.971, 8.284, 0.0], [2.013, -0.307, 38.827]], "species": ["Zn", "Zn", "Zn", "Zn", "Zn", "Zn", "Zn", "Zn", "Cu", "Cu", "Cu", "Cu", "Cu", "Cu", "Cu", "Cu", "Zn", "Zn", "Zn", "Zn", "Zn", "Zn", "Zn", "Zn", "Ga", "Ga", "Ga", "Ga", "Ga", "Ga", "Ga", "N", "N", "N", "N", "N", "N", "N", "Ga", "Ga", "Ga", "Ga", "Ga", "Ga", "Ga", "N", "N", "N", "N", "N", "N", "N", "Ga", "Ga", "Ga", "Ga", "Ga", "Ga", "Ga", "N", "N", "N", "N", "N", "N", "N", "Ga", "Ga", "Ga", "Ga", "Ga", "Ga", "Ga", "N", "N", "N", "N", "N", "N", "N", "Ga", "Ga", "Ga", "Ga", "Ga", "Ga", "Ga", "N", "N", "N", "N", "N", "N", "N", "Ga", "Ga", "Ga", "Ga", "Ga", "Ga", "Ga", "N", "N", "N", "N", "N", "N", "N", "Ga", "Ga", "Ga", "Ga", "Ga", "Ga", "Ga", "N", "N", "N", "N", "N", "N", "N", "Ga", "Ga", "Ga", "Ga", "Ga", "Ga", "Ga", "N", "N", "N", "N", "N", "N", "N", "Ga", "Ga", "Ga", "Ga", "Ga", "Ga", "Ga", "N", "N", "N", "N", "N", "N", "N", "Zn", "Zn", "Zn", "Zn", "Zn", "Zn", "Zn", "Zn", "Cu", "Cu", "Cu", "Cu", "Cu", "Cu", "Cu", "Cu", "Zn", "Zn", "Zn", "Zn", "Zn", "Zn", "Zn", "Zn", "Cu", "Cu", "Cu", "Cu", "Cu", "Cu", "Cu", "Cu", "Zn", "Zn", "Zn", "Zn", "Zn", "Zn", "Zn", "Zn", "Cu", "Cu", "Cu", "Cu", "Cu", "Cu", "Cu", "Cu"], "cartesian_positions_angstrom": [[-0.061, 6.06, -16.438], [-1.058, 2.246, -16.448], [1.328, 3.63, -16.436], [-2.465, 4.663, -16.426], [-7.626, 8.122, -16.483], [-5.257, 9.493, -16.456], [-6.234, 5.718, -16.479], [-3.867, 7.081, -16.45], [-3.35, 8.987, -14.883], [-1.964, 6.588, -14.869], [-1.549, 0.338, -14.859], [-0.56, 4.146, -14.838], [-2.962, 2.766, -14.818], [0.831, 1.709, -14.818], [-4.374, 5.2, -14.798], [-5.761, 7.594, -14.803], [-3.84, 7.12, -13.117], [-5.203, 9.467, -13.133], [-2.474, 4.737, -13.157], [1.373, 3.565, -13.178], [-6.286, 5.681, -13.215], [-1.094, 2.297, -13.191], [-7.684, 8.122, -13.21], [-0.072, 6.0, -13.204], [-1.585, 8.289, -10.746], [-3.168, 11.042, -10.743], [0.01, 5.542, -10.746], [-1.562, 2.762, -10.74], [1.619, 2.785, -10.738], [-3.15, 5.535, -10.734], [-4.745, 8.305, -10.734], [-4.76, 6.451, -10.074], [1.614, 0.936, -10.069], [-3.162, 3.683, -10.067], [0.016, 3.703, -10.056], [3.217, 3.681, -10.049], [-1.578, 6.46, -10.039], [-3.165, 9.211, -10.035], [-4.774, 6.446, -8.11], [1.602, 0.926, -8.108], [0.007, 3.689, -8.105], [-3.178, 3.682, -8.109], [3.2, 3.682, -8.102], [-1.586, 6.45, -8.098], [-3.178, 9.208, -8.096], [-4.777, 8.285, -7.464], [-3.182, 5.523, -7.465], [1.601, 2.765, -7.464], [0.009, 5.527, -7.46], [-1.586, 2.764, -7.463], [-1.583, 8.289, -7.456], [0.011, 0.004, -7.458], [-4.78, 8.285, -5.511], [-3.185, 5.523, -5.511], [-1.589, 8.286, -5.508], [-1.59, 2.763, -5.511], [0.005, 5.525, -5.509], [0.005, 0.002, -5.508], [1.598, 2.763, -5.511], [-6.372, 9.206, -4.87], [-4.778, 6.445, -4.869], [-3.185, 9.205, -4.87], [-3.184, 3.683, -4.87], [-1.591, 6.444, -4.87], [3.192, 3.683, -4.87], [0.004, 3.683, -4.87], [-6.377, 9.204, -2.917], [-4.783, 6.443, -2.917], [-3.188, 9.204, -2.917], [-3.188, 3.682, -2.917], [-1.594, 6.443, -2.917], [3.188, 3.682, -2.917], [0.0, 3.682, -2.917], [-4.783, 8.284, -2.277], [-3.188, 5.522, -2.277], [-1.594, 8.284, -2.277], [-1.594, 2.761, -2.277], [0.0, 5.522, -2.277], [0.0, 0.0, -2.277], [1.594, 2.761, -2.277], [-4.783, 8.284, -0.32], [-3.188, 5.522, -0.32], [-1.594, 8.284, -0.32], [-1.594, 2.761, -0.32], [0.0, 5.522, -0.32], [0.0, 0.0, -0.32], [1.594, 2.761, -0.32], [-6.377, 9.204, 0.32], [-4.783, 6.443, 0.32], [-3.188, 9.204, 0.32], [-3.188, 3.682, 0.32], [-1.594, 6.443, 0.32], [3.188, 3.682, 0.32], [0.0, 3.682, 0.32], [-6.377, 9.204, 2.277], [-4.783, 6.443, 2.277], [-3.188, 9.204, 2.277], [-3.188, 3.682, 2.277], [-1.594, 6.443, 2.277], [3.188, 3.682, 2.277], [0.0, 3.682, 2.277], [-4.783, 8.284, 2.917], [-3.188, 5.522, 2.917], [-1.594, 8.284, 2.917], [-1.594, 2.761, 2.917], [0.0, 5.522, 2.917], [0.0, 0.0, 2.917], [1.594, 2.761, 2.917], [-4.782, 8.286, 4.871], [-3.189, 5.526, 4.87], [-1.596, 8.288, 4.874], [-1.593, 2.761, 4.87], [-0.001, 5.526, 4.87], [0.001, -0.001, 4.874], [1.596, 2.761, 4.87], [-6.374, 9.205, 5.508], [-4.783, 6.448, 5.507], [-3.192, 9.204, 5.515], [-3.187, 3.685, 5.496], [-1.596, 6.448, 5.501], [3.19, 3.68, 5.502], [0.002, 3.684, 5.496], [0.001, 3.687, 7.451], [-3.186, 3.685, 7.45], [3.192, 3.68, 7.458], [-1.597, 6.452, 7.457], [-6.374, 9.205, 7.466], [-4.784, 6.45, 7.466], [-3.193, 9.206, 7.476], [-0.001, 5.532, 8.066], [-1.589, 2.761, 8.067], [1.592, 2.764, 8.091], [-3.19, 5.524, 8.088], [-7.964, 8.287, 8.09], [-1.592, 8.293, 8.088], [-4.79, 8.283, 8.131], [-1.571, 2.755, 10.024], [0.002, 5.553, 10.022], [1.595, 2.794, 10.049], [-3.163, 5.513, 10.045], [-7.955, 8.291, 10.052], [-1.584, 8.302, 10.05], [-4.774, 8.293, 10.101], [3.204, 3.674, 10.646], [-1.598, 6.468, 10.644], [-0.018, 3.722, 10.657], [-3.167, 3.653, 10.653], [-3.176, 9.216, 10.664], [1.573, 0.95, 10.764], [-4.771, 6.416, 10.756], [-0.326, 4.154, 12.589], [3.276, 3.44, 12.598], [-1.764, 6.658, 12.595], [-2.962, 3.187, 12.586], [1.04, 1.752, 12.648], [-3.221, 9.192, 12.625], [-4.356, 5.578, 12.64], [-5.645, 7.807, 12.791], [-0.968, 2.447, 14.23], [1.476, 3.85, 14.23], [0.03, 6.251, 14.233], [-2.323, 4.901, 14.227], [-5.054, 9.761, 14.274], [-3.653, 7.331, 14.272], [-7.602, 8.292, 14.287], [-1.411, 8.619, 14.286], [-5.621, 7.811, 15.871], [-2.843, 2.993, 15.865], [-0.44, 4.354, 15.863], [0.954, 1.943, 15.858], [-4.229, 5.4, 15.865], [-3.236, 9.189, 15.966], [3.325, 3.347, 15.929], [-1.829, 6.754, 15.934], [-0.94, 2.48, 17.491], [-2.336, 4.859, 17.501], [-3.741, 7.274, 17.519], [-5.151, 9.718, 17.512], [1.434, 3.852, 17.493], [0.072, 6.25, 17.494], [-1.318, 8.672, 17.507], [-7.512, 8.354, 17.501], [3.335, 3.343, 19.113], [-2.835, 2.977, 19.124], [-4.227, 5.382, 19.129], [-5.632, 7.815, 19.125], [0.942, 1.956, 19.129], [-0.438, 4.356, 19.127], [-1.824, 6.765, 19.116], [-3.231, 9.201, 19.104], [-0.947, 2.46, 20.767], [-2.325, 4.87, 20.751], [-3.723, 7.302, 20.726], [-5.125, 9.728, 20.739], [1.45, 3.849, 20.77], [0.057, 6.245, 20.767], [-1.347, 8.671, 20.745], [-7.532, 8.334, 20.75]]}}, {"contact_face": "(210)", "contact_strains_percent": [-2.3, -5.4], "area_angstrom2": 35.2, "formula": "Cu18Ga36N36Zn22", "electron_barrier_eV": 2.01, "hole_barrier_eV": 1.14, "interface_energy_J_per_m2": 1.55, "rough_electron_barrier_at_the_opposite_face_eV": 1.2, "k_mesh": [6, 4, 1], "largest_force_eV_per_angstrom": 0.113, "relaxation_settled": true, "thickest_mixed_layer_angstrom": 0.0, "contact_atoms": 40, "contact_atoms_over_3.6_angstrom_from_the_semiconductors": 30, "structure_from_the_learned_potential": {"lattice_angstrom": [[4.783, 2.761, 0.0], [-3.188, 5.523, 0.0], [-0.827, 2.346, 38.461]], "species": ["Zn", "Zn", "Cu", "Cu", "Zn", "Zn", "Cu", "Cu", "Zn", "Zn", "Ga", "Ga", "Ga", "Ga", "N", "N", "N", "N", "Ga", "Ga", "Ga", "Ga", "N", "N", "N", "N", "Ga", "Ga", "Ga", "Ga", "N", "N", "N", "N", "Ga", "Ga", "Ga", "Ga", "N", "N", "N", "N", "Ga", "Ga", "Ga", "Ga", "N", "N", "N", "N", "Ga", "Ga", "Ga", "Ga", "N", "N", "N", "N", "Ga", "Ga", "Ga", "Ga", "N", "N", "N", "N", "Ga", "Ga", "Ga", "Ga", "N", "N", "N", "N", "Ga", "Ga", "Ga", "Ga", "N", "N", "N", "N", "Zn", "Zn", "Cu", "Zn", "Cu", "Cu", "Zn", "Cu", "Zn", "Zn", "Zn", "Zn", "Cu", "Cu", "Zn", "Zn", "Cu", "Cu", "Zn", "Zn", "Cu", "Cu", "Zn", "Zn", "Cu", "Cu", "Zn", "Zn", "Cu", "Cu"], "cartesian_positions_angstrom": [[0.848, 1.374, -15.233], [3.177, 2.734, -15.23], [-1.419, 2.463, -14.833], [0.966, 3.864, -14.892], [-1.076, 4.737, -13.67], [1.231, 6.058, -13.658], [2.318, 1.546, -12.94], [-0.085, 0.15, -13.251], [2.492, 3.988, -12.859], [0.096, 2.59, -12.884], [4.776, 2.769, -10.751], [1.613, 2.742, -10.67], [3.181, 5.497, -10.705], [-0.015, 5.546, -10.774], [1.592, 6.441, -10.102], [1.588, 0.903, -10.039], [-0.006, 3.698, -10.09], [3.195, 3.669, -10.001], [3.194, 3.676, -8.06], [1.592, 0.911, -8.082], [1.594, 6.441, -8.113], [-0.001, 3.688, -8.102], [0.006, 5.523, -7.471], [3.189, 5.529, -7.474], [1.585, 2.756, -7.466], [4.786, 2.748, -7.457], [-1.593, 2.764, -5.506], [0.004, 5.523, -5.506], [0.002, -0.004, -5.498], [1.591, 2.76, -5.503], [1.595, 6.44, -4.873], [-1.592, 6.441, -4.876], [3.188, 3.682, -4.88], [-0.001, 3.682, -4.876], [1.594, 6.443, -2.917], [-1.594, 6.443, -2.917], [3.188, 3.682, -2.917], [0.0, 3.682, -2.917], [-1.594, 2.761, -2.277], [0.0, 5.522, -2.277], [0.0, 0.0, -2.277], [1.594, 2.761, -2.277], [-1.594, 2.761, -0.32], [0.0, 5.522, -0.32], [0.0, 0.0, -0.32], [1.594, 2.761, -0.32], [1.594, 6.443, 0.32], [-1.594, 6.443, 0.32], [3.188, 3.682, 0.32], [0.0, 3.682, 0.32], [1.594, 6.443, 2.277], [-1.594, 6.443, 2.277], [3.188, 3.682, 2.277], [0.0, 3.682, 2.277], [-1.594, 2.761, 2.917], [0.0, 5.522, 2.917], [0.0, 0.0, 2.917], [1.594, 2.761, 2.917], [-1.594, 2.765, 4.872], [0.002, 5.525, 4.87], [-0.0, 0.003, 4.869], [1.596, 2.763, 4.872], [1.593, 6.448, 5.509], [-1.595, 6.442, 5.507], [3.189, 3.684, 5.507], [0.001, 3.684, 5.506], [0.002, 3.684, 7.46], [-1.595, 6.437, 7.461], [3.193, 3.688, 7.462], [1.589, 6.454, 7.466], [1.599, 2.757, 8.086], [-1.598, 2.77, 8.086], [-0.001, 5.522, 8.1], [-0.002, 0.009, 8.114], [1.611, 2.75, 10.028], [-1.609, 2.791, 10.038], [0.016, 5.518, 10.06], [4.772, 2.772, 10.085], [0.013, 3.664, 10.645], [3.172, 3.712, 10.668], [-1.583, 6.434, 10.694], [1.585, 6.46, 10.689], [2.991, 3.977, 12.581], [0.2, 3.521, 12.559], [1.496, 6.387, 12.599], [-1.542, 6.427, 12.621], [-0.126, 1.374, 14.367], [2.052, 2.639, 14.371], [-1.535, 3.381, 14.332], [1.015, 4.837, 14.424], [1.089, 7.273, 14.948], [-1.193, 5.784, 15.067], [2.798, 4.339, 16.17], [0.354, 3.097, 16.198], [0.591, 5.502, 16.896], [-1.861, 4.093, 16.888], [3.912, 2.429, 17.444], [1.52, 1.08, 17.435], [1.74, 3.458, 18.319], [-0.668, 2.076, 18.287], [1.928, 5.876, 19.03], [-0.457, 4.487, 19.005], [-0.295, 6.949, 19.526], [-2.672, 5.578, 19.486], [3.148, 3.802, 20.433], [0.725, 2.406, 20.431], [0.947, 4.808, 21.142], [-1.43, 3.419, 21.14], [1.147, 7.274, 21.562], [-1.29, 5.874, 21.572], [2.178, 2.696, 22.506], [-0.228, 1.312, 22.656]]}, "structure_relaxed_in_r2scan": {"lattice_angstrom": [[4.783, 2.761, 0.0], [-3.188, 5.523, 0.0], [-0.755, 2.227, 38.397]], "species": ["Zn", "Zn", "Cu", "Cu", "Zn", "Zn", "Cu", "Cu", "Zn", "Zn", "Ga", "Ga", "Ga", "Ga", "N", "N", "N", "N", "Ga", "Ga", "Ga", "Ga", "N", "N", "N", "N", "Ga", "Ga", "Ga", "Ga", "N", "N", "N", "N", "Ga", "Ga", "Ga", "Ga", "N", "N", "N", "N", "Ga", "Ga", "Ga", "Ga", "N", "N", "N", "N", "Ga", "Ga", "Ga", "Ga", "N", "N", "N", "N", "Ga", "Ga", "Ga", "Ga", "N", "N", "N", "N", "Ga", "Ga", "Ga", "Ga", "N", "N", "N", "N", "Ga", "Ga", "Ga", "Ga", "N", "N", "N", "N", "Zn", "Zn", "Cu", "Zn", "Cu", "Cu", "Zn", "Cu", "Zn", "Zn", "Zn", "Zn", "Cu", "Cu", "Zn", "Zn", "Cu", "Cu", "Zn", "Zn", "Cu", "Cu", "Zn", "Zn", "Cu", "Cu", "Zn", "Zn", "Cu", "Cu"], "cartesian_positions_angstrom": [[0.849, 1.38, -15.24], [3.161, 2.731, -15.23], [-1.398, 2.421, -14.856], [0.964, 3.854, -14.896], [-1.068, 4.703, -13.711], [1.256, 6.016, -13.662], [2.348, 1.487, -12.915], [-0.072, 0.121, -13.252], [2.508, 3.954, -12.874], [0.113, 2.557, -12.897], [4.776, 2.778, -10.786], [1.604, 2.748, -10.69], [3.178, 5.505, -10.714], [-0.021, 5.567, -10.791], [1.592, 6.451, -10.096], [1.579, 0.913, -10.028], [-0.011, 3.717, -10.092], [3.192, 3.673, -10.008], [3.191, 3.682, -8.073], [1.591, 0.918, -8.089], [1.592, 6.45, -8.125], [-0.005, 3.698, -8.113], [0.006, 5.53, -7.465], [3.187, 5.535, -7.47], [1.581, 2.766, -7.463], [4.783, 2.755, -7.452], [-1.596, 2.766, -5.512], [0.002, 5.524, -5.51], [-0.001, -0.003, -5.503], [1.587, 2.763, -5.508], [1.594, 6.442, -4.869], [-1.594, 6.444, -4.874], [3.186, 3.684, -4.876], [-0.003, 3.685, -4.872], [1.594, 6.443, -2.917], [-1.594, 6.443, -2.917], [3.188, 3.682, -2.917], [0.0, 3.682, -2.917], [-1.594, 2.761, -2.277], [0.0, 5.522, -2.277], [0.0, 0.0, -2.277], [1.594, 2.761, -2.277], [-1.594, 2.761, -0.32], [0.0, 5.522, -0.32], [0.0, 0.0, -0.32], [1.594, 2.761, -0.32], [1.594, 6.443, 0.32], [-1.594, 6.443, 0.32], [3.188, 3.682, 0.32], [0.0, 3.682, 0.32], [1.594, 6.443, 2.277], [-1.594, 6.443, 2.277], [3.188, 3.682, 2.277], [0.0, 3.682, 2.277], [-1.594, 2.761, 2.917], [0.0, 5.522, 2.917], [0.0, 0.0, 2.917], [1.594, 2.761, 2.917], [-1.596, 2.765, 4.879], [-0.0, 5.525, 4.877], [-0.002, 0.003, 4.875], [1.594, 2.762, 4.878], [1.592, 6.449, 5.51], [-1.596, 6.444, 5.506], [3.189, 3.685, 5.506], [0.001, 3.684, 5.506], [0.004, 3.688, 7.467], [-1.596, 6.441, 7.467], [3.194, 3.691, 7.467], [1.589, 6.459, 7.474], [1.602, 2.76, 8.088], [-1.597, 2.773, 8.084], [-0.002, 5.526, 8.098], [-0.002, 0.015, 8.118], [1.61, 2.753, 10.041], [-1.611, 2.794, 10.043], [0.01, 5.524, 10.065], [4.77, 2.777, 10.101], [0.013, 3.668, 10.642], [3.173, 3.719, 10.684], [-1.584, 6.44, 10.709], [1.582, 6.464, 10.675], [2.962, 4.0, 12.594], [0.169, 3.574, 12.556], [1.512, 6.371, 12.594], [-1.517, 6.436, 12.64], [-0.141, 1.383, 14.404], [2.045, 2.654, 14.405], [-1.536, 3.383, 14.332], [1.001, 4.849, 14.417], [1.092, 7.277, 14.969], [-1.211, 5.78, 15.06], [2.746, 4.411, 16.22], [0.317, 3.158, 16.233], [0.571, 5.548, 16.889], [-1.899, 4.138, 16.882], [3.882, 2.471, 17.44], [1.498, 1.118, 17.409], [1.719, 3.475, 18.334], [-0.69, 2.111, 18.293], [1.924, 5.893, 19.014], [-0.476, 4.502, 18.976], [-0.304, 6.949, 19.507], [-2.682, 5.598, 19.446], [3.169, 3.763, 20.426], [0.737, 2.364, 20.438], [0.974, 4.754, 21.089], [-1.399, 3.354, 21.124], [1.191, 7.202, 21.498], [-1.253, 5.795, 21.518], [2.231, 2.599, 22.462], [-0.18, 1.205, 22.634]]}}, {"contact_face": "(110)", "contact_strains_percent": [-3.5, -5.4], "area_angstrom2": 44.0, "formula": "Cu25Ga45N45Zn27", "electron_barrier_eV": 1.67, "hole_barrier_eV": 1.49, "interface_energy_J_per_m2": 1.23, "rough_electron_barrier_at_the_opposite_face_eV": 0.88, "k_mesh": [6, 4, 1], "largest_force_eV_per_angstrom": 0.065, "relaxation_settled": true, "thickest_mixed_layer_angstrom": 0.0, "contact_atoms": 52, "contact_atoms_over_3.6_angstrom_from_the_semiconductors": 39, "structure_from_the_learned_potential": {"lattice_angstrom": [[4.783, 2.761, 0.0], [-6.377, 5.523, 0.0], [-2.889, 0.22, 38.416]], "species": ["Zn", "Zn", "Zn", "Zn", "Cu", "Cu", "Cu", "Cu", "Cu", "Cu", "Cu", "Cu", "Zn", "Zn", "Zn", "Zn", "Ga", "Ga", "Ga", "Ga", "Ga", "N", "N", "N", "N", "N", "Ga", "Ga", "Ga", "Ga", "Ga", "N", "N", "N", "N", "N", "Ga", "Ga", "Ga", "Ga", "Ga", "N", "N", "N", "N", "N", "Ga", "Ga", "Ga", "Ga", "Ga", "N", "N", "N", "N", "N", "Ga", "Ga", "Ga", "Ga", "Ga", "N", "N", "N", "N", "N", "Ga", "Ga", "Ga", "Ga", "Ga", "N", "N", "N", "N", "N", "Ga", "Ga", "Ga", "Ga", "Ga", "N", "N", "N", "N", "N", "Ga", "Ga", "Ga", "Ga", "Ga", "N", "N", "N", "N", "N", "Ga", "Ga", "Ga", "Ga", "Ga", "N", "N", "N", "N", "N", "Zn", "Zn", "Zn", "Cu", "Zn", "Cu", "Cu", "Cu", "Cu", "Zn", "Zn", "Zn", "Cu", "Zn", "Cu", "Zn", "Cu", "Zn", "Cu", "Zn", "Cu", "Zn", "Cu", "Zn", "Cu", "Zn", "Cu", "Zn", "Cu", "Zn", "Cu", "Zn", "Cu", "Zn", "Cu", "Zn"], "cartesian_positions_angstrom": [[0.077, 2.777, -15.517], [2.481, 4.139, -15.515], [-4.325, 4.825, -15.553], [-1.888, 6.233, -15.524], [-2.13, 3.821, -15.089], [2.278, 1.707, -15.086], [0.302, 5.173, -15.048], [-0.114, 0.374, -15.04], [-3.135, 5.521, -13.364], [1.294, 3.425, -13.318], [-1.137, 2.119, -13.314], [-0.694, 6.927, -13.244], [-0.938, 4.503, -12.972], [3.458, 2.409, -12.97], [-3.299, 3.109, -12.916], [1.076, 1.059, -12.91], [-3.181, 5.519, -10.778], [1.592, 2.784, -10.75], [-1.571, 2.738, -10.744], [-0.014, 5.537, -10.667], [-1.585, 8.257, -10.66], [1.602, 0.924, -10.074], [-3.177, 3.678, -10.072], [0.001, 3.684, -10.054], [3.194, 3.673, -10.053], [-1.608, 6.43, -10.026], [-3.184, 3.681, -8.097], [1.599, 0.919, -8.097], [0.002, 3.676, -8.089], [3.187, 3.68, -8.088], [-1.6, 6.435, -8.07], [0.002, -0.001, -7.469], [0.004, 5.518, -7.469], [-1.594, 2.759, -7.468], [1.595, 2.756, -7.468], [-3.194, 5.516, -7.463], [-3.19, 5.52, -5.501], [-1.594, 2.76, -5.505], [0.003, 5.522, -5.505], [0.002, 0.001, -5.505], [1.595, 2.76, -5.505], [-4.782, 6.442, -4.876], [-3.187, 3.68, -4.876], [-1.594, 6.442, -4.879], [3.188, 3.68, -4.878], [-0.0, 3.68, -4.878], [-4.783, 6.443, -2.917], [-3.188, 3.682, -2.917], [-1.594, 6.443, -2.917], [3.188, 3.682, -2.917], [0.0, 3.682, -2.917], [-3.188, 5.522, -2.277], [-1.594, 2.761, -2.277], [0.0, 5.522, -2.277], [0.0, 0.0, -2.277], [1.594, 2.761, -2.277], [-3.188, 5.522, -0.32], [-1.594, 2.761, -0.32], [0.0, 5.522, -0.32], [0.0, 0.0, -0.32], [1.594, 2.761, -0.32], [-4.783, 6.443, 0.32], [-3.188, 3.682, 0.32], [-1.594, 6.443, 0.32], [3.188, 3.682, 0.32], [0.0, 3.682, 0.32], [-4.783, 6.443, 2.277], [-3.188, 3.682, 2.277], [-1.594, 6.443, 2.277], [3.188, 3.682, 2.277], [0.0, 3.682, 2.277], [-3.188, 5.522, 2.917], [-1.594, 2.761, 2.917], [0.0, 5.522, 2.917], [0.0, 0.0, 2.917], [1.594, 2.761, 2.917], [-3.187, 5.527, 4.869], [-1.593, 2.762, 4.871], [-0.0, 5.526, 4.871], [-0.002, 0.002, 4.867], [1.596, 2.764, 4.869], [-4.786, 6.443, 5.502], [-3.188, 3.686, 5.502], [-1.595, 6.448, 5.513], [3.189, 3.681, 5.514], [0.002, 3.683, 5.503], [1.584, 0.921, 7.449], [-3.189, 3.689, 7.452], [0.003, 3.677, 7.454], [-1.595, 6.458, 7.47], [3.195, 3.68, 7.473], [0.001, 5.519, 8.077], [-3.198, 5.535, 8.087], [-1.599, 2.768, 8.084], [1.597, 2.752, 8.095], [0.008, 0.008, 8.134], [0.006, 5.503, 10.018], [-3.213, 5.561, 10.029], [-1.607, 2.767, 10.036], [1.624, 2.74, 10.046], [0.015, 0.029, 10.117], [-3.207, 3.706, 10.627], [-1.585, 6.431, 10.637], [0.006, 3.666, 10.637], [3.181, 3.701, 10.672], [1.604, 0.93, 10.808], [0.203, 3.207, 12.481], [-3.444, 4.047, 12.488], [-1.494, 6.228, 12.533], [3.014, 3.947, 12.566], [1.633, 0.939, 12.89], [-2.783, 5.431, 14.471], [-0.148, 6.966, 14.467], [1.687, 3.167, 14.509], [-0.419, 1.943, 14.514], [3.941, 2.34, 14.2], [-0.489, 4.515, 14.432], [-2.698, 2.813, 14.425], [-1.612, 3.688, 16.473], [2.994, 3.996, 16.667], [2.708, 1.572, 16.23], [-3.805, 4.719, 16.762], [0.784, 5.064, 16.475], [0.582, 2.644, 16.784], [0.45, 0.268, 16.222], [-1.428, 6.136, 16.646], [-2.595, 5.416, 18.972], [-2.805, 2.991, 18.568], [1.795, 3.336, 18.986], [1.576, 0.916, 18.477], [-0.23, 6.784, 18.98], [-0.412, 4.366, 18.568], [-0.62, 1.938, 18.994], [3.972, 2.299, 18.418], [2.784, 1.61, 20.61], [-3.801, 4.728, 21.146], [0.779, 5.064, 20.686], [0.595, 2.636, 21.154], [0.377, 0.221, 20.629], [-1.417, 6.091, 21.151], [-1.606, 3.674, 20.686], [2.967, 4.019, 21.158]]}, "structure_relaxed_in_r2scan": {"lattice_angstrom": [[4.783, 2.761, 0.0], [-6.377, 5.523, 0.0], [-2.922, 0.232, 38.395]], "species": ["Zn", "Zn", "Zn", "Zn", "Cu", "Cu", "Cu", "Cu", "Cu", "Cu", "Cu", "Cu", "Zn", "Zn", "Zn", "Zn", "Ga", "Ga", "Ga", "Ga", "Ga", "N", "N", "N", "N", "N", "Ga", "Ga", "Ga", "Ga", "Ga", "N", "N", "N", "N", "N", "Ga", "Ga", "Ga", "Ga", "Ga", "N", "N", "N", "N", "N", "Ga", "Ga", "Ga", "Ga", "Ga", "N", "N", "N", "N", "N", "Ga", "Ga", "Ga", "Ga", "Ga", "N", "N", "N", "N", "N", "Ga", "Ga", "Ga", "Ga", "Ga", "N", "N", "N", "N", "N", "Ga", "Ga", "Ga", "Ga", "Ga", "N", "N", "N", "N", "N", "Ga", "Ga", "Ga", "Ga", "Ga", "N", "N", "N", "N", "N", "Ga", "Ga", "Ga", "Ga", "Ga", "N", "N", "N", "N", "N", "Zn", "Zn", "Zn", "Cu", "Zn", "Cu", "Cu", "Cu", "Cu", "Zn", "Zn", "Zn", "Cu", "Zn", "Cu", "Zn", "Cu", "Zn", "Cu", "Zn", "Cu", "Zn", "Cu", "Zn", "Cu", "Zn", "Cu", "Zn", "Cu", "Zn", "Cu", "Zn", "Cu", "Zn", "Cu", "Zn"], "cartesian_positions_angstrom": [[0.086, 2.776, -15.48], [2.502, 4.136, -15.48], [-4.32, 4.817, -15.521], [-1.863, 6.234, -15.486], [-2.126, 3.825, -15.096], [2.291, 1.699, -15.1], [0.325, 5.164, -15.05], [-0.098, 0.376, -15.043], [-3.126, 5.517, -13.337], [1.312, 3.425, -13.283], [-1.126, 2.108, -13.266], [-0.676, 6.92, -13.214], [-0.921, 4.505, -12.985], [3.485, 2.399, -12.984], [-3.285, 3.106, -12.924], [1.088, 1.058, -12.92], [-3.19, 5.528, -10.805], [1.578, 2.79, -10.77], [-1.584, 2.745, -10.759], [-0.018, 5.548, -10.679], [-1.593, 8.27, -10.671], [1.597, 0.932, -10.073], [-3.183, 3.689, -10.07], [-0.01, 3.691, -10.056], [3.182, 3.679, -10.052], [-1.613, 6.439, -10.03], [-3.187, 3.685, -8.103], [1.596, 0.924, -8.104], [-0.004, 3.681, -8.096], [3.182, 3.683, -8.094], [-1.603, 6.44, -8.079], [-0.001, 0.004, -7.468], [0.001, 5.523, -7.467], [-1.598, 2.763, -7.466], [1.59, 2.761, -7.466], [-3.196, 5.521, -7.462], [-3.192, 5.522, -5.503], [-1.596, 2.762, -5.506], [0.0, 5.523, -5.506], [-0.001, 0.002, -5.507], [1.592, 2.761, -5.506], [-4.784, 6.444, -4.875], [-3.19, 3.682, -4.875], [-1.596, 6.443, -4.878], [3.187, 3.682, -4.877], [-0.002, 3.682, -4.876], [-4.783, 6.443, -2.917], [-3.188, 3.682, -2.917], [-1.594, 6.443, -2.917], [3.188, 3.682, -2.917], [0.0, 3.682, -2.917], [-3.188, 5.522, -2.277], [-1.594, 2.761, -2.277], [0.0, 5.522, -2.277], [0.0, 0.0, -2.277], [1.594, 2.761, -2.277], [-3.188, 5.522, -0.32], [-1.594, 2.761, -0.32], [0.0, 5.522, -0.32], [0.0, 0.0, -0.32], [1.594, 2.761, -0.32], [-4.783, 6.443, 0.32], [-3.188, 3.682, 0.32], [-1.594, 6.443, 0.32], [3.188, 3.682, 0.32], [0.0, 3.682, 0.32], [-4.783, 6.443, 2.277], [-3.188, 3.682, 2.277], [-1.594, 6.443, 2.277], [3.188, 3.682, 2.277], [0.0, 3.682, 2.277], [-3.188, 5.522, 2.917], [-1.594, 2.761, 2.917], [0.0, 5.522, 2.917], [0.0, 0.0, 2.917], [1.594, 2.761, 2.917], [-3.185, 5.526, 4.872], [-1.591, 2.76, 4.874], [0.001, 5.525, 4.874], [0.0, 0.001, 4.87], [1.599, 2.764, 4.872], [-4.783, 6.443, 5.5], [-3.186, 3.686, 5.502], [-1.592, 6.448, 5.512], [3.193, 3.681, 5.514], [0.004, 3.682, 5.503], [1.59, 0.92, 7.452], [-3.184, 3.689, 7.455], [0.008, 3.677, 7.458], [-1.588, 6.458, 7.472], [3.202, 3.68, 7.476], [0.007, 5.519, 8.078], [-3.191, 5.536, 8.086], [-1.595, 2.769, 8.085], [1.604, 2.752, 8.092], [0.015, 0.008, 8.135], [0.013, 5.506, 10.025], [-3.205, 5.562, 10.033], [-1.6, 2.766, 10.042], [1.634, 2.739, 10.049], [0.022, 0.028, 10.127], [-3.198, 3.708, 10.633], [-1.577, 6.429, 10.647], [0.015, 3.666, 10.637], [3.188, 3.701, 10.666], [1.613, 0.93, 10.813], [0.226, 3.19, 12.47], [-3.46, 4.063, 12.483], [-1.505, 6.227, 12.542], [3.013, 3.935, 12.56], [1.674, 0.953, 12.909], [-2.79, 5.418, 14.476], [-0.145, 6.949, 14.461], [1.68, 3.163, 14.504], [-0.417, 1.941, 14.49], [3.937, 2.329, 14.195], [-0.496, 4.507, 14.426], [-2.698, 2.806, 14.418], [-1.629, 3.696, 16.46], [3.005, 3.989, 16.646], [2.699, 1.566, 16.226], [-3.818, 4.708, 16.746], [0.788, 5.046, 16.461], [0.563, 2.638, 16.765], [0.459, 0.266, 16.183], [-1.428, 6.141, 16.642], [-2.604, 5.425, 18.942], [-2.814, 2.997, 18.571], [1.784, 3.338, 18.947], [1.556, 0.914, 18.48], [-0.243, 6.786, 18.975], [-0.423, 4.368, 18.567], [-0.63, 1.944, 18.997], [3.973, 2.311, 18.419], [2.765, 1.618, 20.6], [-3.807, 4.739, 21.129], [0.764, 5.071, 20.688], [0.59, 2.644, 21.136], [0.369, 0.23, 20.664], [-1.436, 6.093, 21.121], [-1.614, 3.677, 20.702], [2.947, 4.022, 21.13]]}}], "notes_on_the_results": {"notes": ["the search could add or remove atoms at the chemical potentials given, as if from a reservoir, and the interface energy includes what that gained; had the two crystals been their only source, with pure elements left over, the same cells would give 1.46 J/m², or less if those elements reacted in turn"]}, "run_times": ["structure search with the learned potential PET-MAD, 5 runs (112 to 223 atoms): 449 to 961 s each on 16 vCPUs (AMD EPYC, Intel Xeon).", "r²SCAN relaxation in our DFT code, 4 runs (112 to 223 atoms): 110 to 528 s each on 16 vCPUs (AMD EPYC).", "r²SCAN single point in our DFT code (223 atoms): 683 s on 60 vCPUs (Intel Xeon).", "r²SCAN single point in our DFT code, 3 runs (112 to 198 atoms): 160 to 292 s each on 16 vCPUs (AMD EPYC, Intel Xeon)."]}